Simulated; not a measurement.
{"formula": "Hf2ZrNi4As4", "space_group": "Pm", "property": "electric field gradients and quadrupole couplings", "method": {"name": "r²SCAN", "program": "our DFT code", "known_error": "In our tests on 74 crystals, 83 quadrupole couplings of various elements lay typically 10% from the measured ones, and within 25% four times in five, though small ones can be far off."}, "notes": ["The gradients are for atoms at rest. Vzz is the tensor's principal value of largest size. A coupling is the size of eQVzz/h, for the isotope's tabulated quadrupole moment Q (Stone, IAEA, INDC(NDS)-0833, 2021). A site's number counts its element's sites in the structure's order.", "Spin–orbit coupling is left out, which can move the gradients at and beside Hf. In our tests it moved some heavy elements' by next to nothing, and Bi's in Bi₂Se₃ by over half.", "The gradient at Ni1, Ni2, Ni3 and Ni4 is less sure than the known error says. In our repeats of gradients over 0.3 × 10²¹ V/m² that passed our other checks, our DFT code's and VASP's sizes differed by over a quarter at 17 of 48 sites of Ni and 12 of 44 of Ir, against 4% of all others."], "caution": "Some of these results are doubtful; see the notes after them.", "structure": {"cell": {"a": 6.402, "b": 3.797, "c": 7.19, "beta": 90.05}, "sites": [["Hf", "1a", 0, 0, 0], ["Hf", "1b", 0.4571, 0.5, 0.5131], ["Zr", "1a", 0.5084, 0, 0.1347], ["Ni", "1a", 0.1224, 0, 0.3795], ["Ni", "1a", 0.5989, 0, 0.7594], ["Ni", "1b", 0.3431, 0.5, 0.8802], ["Ni", "1b", 0.8311, 0.5, 0.2628], ["As", "1a", 0.2167, 0, 0.6964], ["As", "1a", 0.7546, 0, 0.4534], ["As", "1b", 0.2096, 0.5, 0.2], ["As", "1b", 0.723, 0.5, 0.9226]], "relaxed_in": "r²SCAN", "starting_structure": "a calculated one from the Open Quantum Materials Database"}, "values": {"sites": {"Hf1": {"Vzz_1e21_V_per_m2": -7.34, "asymmetry": 0.8, "isotope": "177Hf", "quadrupole_coupling_size_MHz": 598, "highest_NQR_line_MHz": 119}, "Hf2": {"Vzz_1e21_V_per_m2": -14.9, "asymmetry": 0.98, "isotope": "177Hf", "quadrupole_coupling_size_MHz": 1214, "highest_NQR_line_MHz": 233}, "Zr": {"Vzz_1e21_V_per_m2": -3.55, "asymmetry": 0.2, "isotope": "91Zr", "quadrupole_coupling_size_MHz": 15.1, "highest_NQR_line_MHz": 4.49}, "Ni1": {"Vzz_1e21_V_per_m2": -1.24, "asymmetry": 0.71, "isotope": "61Ni", "quadrupole_coupling_size_MHz": 4.87, "highest_NQR_line_MHz": 2.63}, "Ni2": {"Vzz_1e21_V_per_m2": -2.0, "asymmetry": 0.1, "isotope": "61Ni", "quadrupole_coupling_size_MHz": 7.82, "highest_NQR_line_MHz": 3.91}, "Ni3": {"Vzz_1e21_V_per_m2": 4.18, "asymmetry": 0.28, "isotope": "61Ni", "quadrupole_coupling_size_MHz": 16.4, "highest_NQR_line_MHz": 8.3}, "Ni4": {"Vzz_1e21_V_per_m2": 2.03, "asymmetry": 0.4, "isotope": "61Ni", "quadrupole_coupling_size_MHz": 7.95, "highest_NQR_line_MHz": 4.08}, "As1": {"Vzz_1e21_V_per_m2": -14.0, "asymmetry": 0.78, "Vzz_axis": "towards a neighbouring Hf", "isotope": "75As", "quadrupole_coupling_size_MHz": 105, "highest_NQR_line_MHz": 57.6}, "As2": {"Vzz_1e21_V_per_m2": 2.03, "asymmetry": 0.82, "Vzz_axis": "towards a neighbouring Ni", "isotope": "75As", "quadrupole_coupling_size_MHz": 15.3, "highest_NQR_line_MHz": 8.46}, "As3": {"Vzz_1e21_V_per_m2": 5.34, "asymmetry": 0.0, "Vzz_axis": "towards a neighbouring Ni", "isotope": "75As", "quadrupole_coupling_size_MHz": 40.2, "highest_NQR_line_MHz": 20.1}, "As4": {"Vzz_1e21_V_per_m2": 12.4, "asymmetry": 0.09, "Vzz_axis": "towards a neighbouring Ni", "isotope": "75As", "quadrupole_coupling_size_MHz": 93.2, "highest_NQR_line_MHz": 46.7}}}, "ground_state": {"method": "r²SCAN", "program": "our DFT code", "energy_above_hull_meV_per_atom": 20, "magnetic_order": "none"}, "notes_on_the_results": {"notes": ["By Löwdin's projections, As1's p orbital along the axis of Vzz holds 1.37 electrons, and the two across it 1.25 each on average; As3's p orbital along the axis of Vzz holds 1.30 electrons, and the two across it 1.32 each on average; As4's p orbital along the axis of Vzz holds 1.23 electrons, and the two across it 1.33 each on average. These counts move charge from anions to cations, so they compare only between sites with like neighbours, and to about 0.03 electron. In our tests an imbalance of under 0.2 electron followed the gradient poorly.", "At Hf1, Hf2, Zr, Ni1, Ni2, Ni3 and Ni4, a coarser mesh of k-points may change the gradient by up to a quarter, or by 0.04 × 10²¹ V/m² where it is small.", "Where the asymmetry is near 1, Vzz's sign and axis say little."]}, "run_times": {"this_property": ["Our DFT code, r²SCAN single point with electric field gradients, 2 runs (11 atoms): 25 s (500 k-points) and 61 s (1,008 k-points) on 16 vCPUs (AMD EPYC).", "Our DFT code, r²SCAN single point (11 atoms, 500 k-points): 47 s on 16 vCPUs (AMD EPYC).", "Together these used 35 vCPU-minutes."]}}